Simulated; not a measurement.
{"formula": "K2Li(NH2)3", "space_group": "P4_2/m", "property": "spin–orbit splittings at the band edges", "method": {"name": "r²SCAN with spin–orbit coupling", "program": "dft", "known_error": "In our tests on 11 semiconductors with no atom heavier than tellurium, r²SCAN's split-off energies were typically 5% under the measured ones (in Carrier and Wei, arXiv:cond-mat/0403409), while its gaps are usually too narrow, and its spin splittings have had only one test against measurement (Sakano et al., arXiv:1205.3005)."}, "notes": ["The bands, and so the gap, were made self-consistent with spin–orbit coupling, with no atom moved.", "The crystal has an inversion, which with time reversal keeps every level twofold, so no band's spins are split.", "Coordinates of k are in the reciprocal axes of the conventional cell.", "The remaining notes are on the crystal's structure and ground state.", "The gap in r²SCAN is typically 20 to 30% too narrow, by our tests."], "structure": {"cell": {"a": 6.843, "c": 11.667}, "sites": [["K", "2a", 0, 0, 0], ["K", "2f", 0.5, 0.5, 0.25], ["K", "4i", 0, 0.5, 0.1531], ["Li", "4j", 0.3613, 0.3503, 0], ["N", "4j", 0.2979, 0.6457, 0], ["N", "8k", 0.1968, 0.7157, 0.3511], ["H", "8k", 0.0648, 0.6563, 0.3731], ["H", "8k", 0.1585, 0.8181, 0.2913], ["H", "8k", 0.2635, 0.3231, 0.4319]], "relaxed_in": "r²SCAN", "starting_structure": "a measured one from the Crystallography Open Database"}, "values": {"r²SCAN_gap_without_the_coupling_eV": 2.7, "r²SCAN_gap_with_the_coupling_eV": 2.7, "valence_top_at": "near k = (0.42, 0.17, 0)", "conduction_bottom_at": "Γ", "valence_spin_splitting_meV": 0, "valence_spin_splitting_coefficient_α_eV_Å": 0, "conduction_spin_splitting_meV": 0, "conduction_spin_splitting_coefficient_α_eV_Å": 0}, "ground_state": {"method": "r²SCAN", "program": "dft", "energy_above_hull_meV_per_atom": 2, "magnetic_order": "none"}, "notes_on_the_results": {"notes": ["Without the coupling, neither edge is a threefold level that lies clear of the other bands, so no split-off energy is given."]}, "run_times": {"this_property": ["r²SCAN+SOC single point with band energies (48 atoms, 16 k-points, with a search for the band edges over many further k-points): 22 s on 16 vCPUs (AMD EPYC)."]}}